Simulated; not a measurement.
{"material": "amorphous W₃₇Mo₂₆Fe₂₀Si₁₇", "nominal_atomic_percent": {"Fe": 20.0, "Mo": 26.0, "Si": 17.0, "W": 37.0}, "how_its_cells_were_made": "The learned potential PET-OMat-S 1.0 cooled 6 melts of about 100 atoms (starting temperature 2600 to 3100 K) at 29 to 34 K/ps, with its pressure corrected to DFT's, to 45% of their starting temperature, and then to 300 K in a few ps. VASP, in r²SCAN at one k-point, with collinear spin from a ferromagnetic start, then relaxed each glass's atoms and volume at 0 K. So fast a quench leaves more disorder than a real glass has, and the composition may really crystallise or unmix.", "cell": "Number 5 of 6. One cell's values scatter about the glass's.", "atoms_in_the_cell": {"Fe": 20, "Mo": 26, "Si": 17, "W": 37}, "structure": {"method": "A learned potential's quench, relaxed in r²SCAN by VASP.", "cubic_cell_side_angstrom": 11.332, "positions_angstrom": {"Fe": [[4.94, 5.46, 9.88], [9.68, 7.01, 8.23], [5.91, 1.28, 9.61], [7.12, 8.36, 5.01], [9.56, 0.58, 1.01], [7.98, 7.87, 0.91], [0.57, 0.18, 5.25], [0.51, 4.54, 2.62], [2.28, 10.08, 6.51], [5.54, 7.46, 8.58], [3.52, 2.8, 3.92], [4.26, 7.82, 3.5], [6.17, 2.67, 6.94], [5.06, 7.04, 5.96], [4.28, 4.57, 5.96], [9.95, 5.73, 1.88], [4.92, 8.91, 0.98], [0.89, 8.78, 11.1], [7.84, 10.72, 4.76], [9.5, 11.24, 9.59]], "Mo": [[1.18, 6.4, 0.86], [2.05, 1.11, 7.76], [10.29, 9.5, 4.76], [9.6, 3.05, 2.11], [0.25, 6.82, 4.16], [0.59, 0.13, 10.59], [8.22, 2.49, 5.06], [0.44, 8.31, 6.88], [0.88, 6.68, 9.25], [3.43, 0.73, 9.95], [1.68, 2.59, 10.42], [8.57, 4.6, 7.01], [6.23, 9.47, 7.11], [4.68, 5.1, 3.39], [3.33, 7.74, 10.3], [5.5, 0.68, 4.66], [7.91, 8.65, 9.57], [8.96, 9.49, 7.2], [4.46, 0.21, 7.41], [9.9, 9.61, 0.14], [1.86, 4.5, 5.05], [2.8, 0.52, 4.69], [11.32, 4.36, 0.1], [2.36, 8.39, 1.81], [7.66, 6.03, 9.62], [7.09, 3.51, 9.49]], "Si": [[3.84, 8.68, 7.65], [0.29, 1.94, 1.2], [6.29, 6.93, 2.56], [4.45, 2.88, 11.08], [5.93, 7.45, 10.87], [5.87, 3.22, 4.59], [7.31, 11.0, 8.89], [8.66, 4.6, 0.16], [7.07, 0.53, 6.62], [3.63, 2.39, 6.19], [2.85, 10.2, 0.16], [9.53, 0.45, 5.99], [2.58, 7.24, 5.57], [10.72, 8.96, 9.18], [11.22, 1.99, 8.65], [7.45, 7.2, 7.25], [2.41, 6.11, 3.14]], "W": [[10.01, 4.52, 4.44], [7.42, 10.59, 0.27], [4.14, 3.19, 8.57], [4.39, 9.55, 5.22], [8.67, 7.18, 3.32], [7.43, 1.06, 2.71], [10.11, 0.94, 3.61], [3.68, 10.45, 2.74], [10.07, 6.87, 10.82], [0.01, 5.57, 6.74], [5.1, 9.88, 9.76], [8.73, 1.92, 7.98], [10.15, 4.48, 9.0], [1.99, 9.73, 9.0], [10.96, 2.67, 6.19], [9.44, 7.08, 5.74], [11.22, 10.94, 7.6], [10.87, 8.2, 2.07], [8.94, 9.98, 2.57], [2.7, 3.94, 1.66], [4.08, 6.42, 1.13], [0.99, 2.38, 3.69], [2.72, 1.26, 1.42], [7.01, 5.63, 5.06], [6.33, 9.72, 2.84], [1.67, 3.9, 7.76], [7.5, 4.36, 2.73], [5.14, 0.28, 0.76], [7.29, 2.21, 0.41], [0.65, 10.78, 2.2], [3.13, 6.11, 7.79], [2.65, 4.97, 10.4], [5.22, 2.58, 2.16], [5.93, 5.13, 7.63], [9.74, 2.31, 10.63], [6.08, 4.8, 0.64], [1.63, 9.19, 4.26]]}}, "density": {"method": "The volume that VASP's r²SCAN gave after the learned potential's quench.", "known_error": "Against 31 measured amorphous metals it was 3% high on average, and its root-mean-square error in a change was 9%.", "g_per_cm3": 12.4}}